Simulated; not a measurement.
{"defect": "a vacancy of O", "passivant": "NH", "place": "0.7 Å into the monoclinic HfO₂ from interface 1, monoclinic HfO₂(001) under amorphous SiO₂", "stack": "monoclinic HfO₂(001) on amorphous SiO₂", "series": ["the passivants of one O vacancy (at O191, a vacancy of O) in a stack of monoclinic HfO₂(001) on amorphous SiO₂, by the passivant"], "model": "The clean cell has 267 atoms and is 11.5 × 11.6 Å in the plane. It repeats 13 Å of monoclinic HfO₂ and 14 Å of amorphous SiO₂, with no vacuum. The periodic stack has 13 Å of monoclinic HfO₂(001), at its own lattice, and 14 Å of amorphous SiO₂, with two abrupt interfaces and no hydrogen. The glass was melted and quenched between the crystal's faces, with springs to keep the crystal whole, on the learned potential NEP89, and then annealed on the learned potential PET-MAD, while a restraint kept the layers from polarising along the normal. This one was chosen from 8 that r²SCAN relaxed, by their energies, gaps, built-in fields and odd coordinations. r²SCAN aged it by keeping whichever of 377 local disturbances lowered it, and relaxed its atoms and its period. It is one model of many possible local structures.", "method": "Plane-wave PAW DFT in our DFT code, with waves that fade out about a cutoff of 510 eV and end at 561, the one k-point (¼, ¼, ¼) and 0.01 eV of Gaussian smearing. The meta-GGA r²SCAN and the screened hybrid HSE06 each relaxed all the atoms, at a fixed lattice. The learned potential PET-MAD, which knows no charge, relaxed 34 starts of the bare defect and 80 with the passivant, and proposed their forms. Rough neutral single points, and then the relaxed states' orbitals, suggested which charges could be stable with the Fermi level between about -0.5 and 6.9 eV on HSE06's scale below. No charge past ±4 was tried, nor past ±2 in a cell that differs from the clean one only by an O atom or an added H. This case is an exception, as its search went on to +6. r²SCAN relaxed the likeliest forms, and any that were built by rule, with the charge +2, +1 or 0 when bare and +6, +5, +4, +3, +2, +1, 0, −1 or −2 with the passivant. In each charge that the bare defect or the passivated one held, it also relaxed any new form among the lowest two that another learned potential found from those forms and 32 or more distortions. For the bare and the passivated defect that search had two rounds, whose starts and forms are counted together, repeats included. The second had more and other distortions, and handed up to twice as many forms to r²SCAN. HSE06 relaxed the lowest of them, and further starts. Each charge's lowest state was then solved again with a free spin and a search for lower electronic states. A charge counts only if it stays at the defect, and its periodic images are removed by this study's own solution of Komsa and Pasquarello's model for layered dielectrics. The single points are only of the charges that HSE06 holds. So small a cell can't show a shallow level. A layer's band edges are calculated apart, in the same functional on a k-mesh, and lined up by the potential at its inner atoms. They are the bulk material's, and lack a thin layer's confinement, though a monolayer's are those of the lone sheet. A crystal's have r²SCAN's shift from spin–orbit coupling, which nothing else has, and a glass's lie in the tails of its bands. No energy has vibrations or temperature.", "known_errors": "Against 10 measured activation energies of H₂'s reaction with dangling bonds and of the H's loss, with zero-point terms, HSE06 was 0.35 eV off on average (16% of their size). That missed our marks, but beat predicting no change between like cases. The others' mean misses were: HISS 0.36 eV (17%), r²SCAN 0.39 eV (18%). At the Si and Ge of a channel, its barriers counted from H₂ in the gas were on average 0.33 eV too low (21%), and its energies to free an H atom 0.48 eV too high (18%). Some of the measured barriers count from H₂ dissolved in the oxide, which could move that first error by 0.1 eV (6%) either way. Those are all in Si, SiGe, SiC or SiO₂, and no other material's, passivant's or step's energy was checked. r²SCAN's anharmonic X–H stretches were on average 2.6% from 12 measured ones, some of them on free surfaces. That failed our check, as it did no better between like cases than predicting no change. Against 10 measured levels of dangling bonds at Si and SiC under SiO₂, HSE06 was 0.58 eV off on average (28% of the gap). That failed our check, as it did no better between like cases than predicting no change. On Si its +1/0 levels were on average 0.31 eV too low (28%), and its 0/−1 levels 0.13 eV too high (12%). On SiC those of a C adatom over a second-layer C, which may not be the measured centre, were 2.01 eV too high (62%). Against 46 measured levels of main-group defects in bulk crystals, placed in the middle of such stacks' channels, HSE06 gave a value for 43, and was 0.13 eV off on average (7% of the gap). That missed our marks, but beat predicting no change between like cases. Against 24 measured levels of transition metals placed likewise, HSE06 was 0.18 eV off on average (13% of the gap). That passed our check. Against 9 measured levels in insulators, which are less surely assigned, HSE06 gave a value for 7, and was 0.54 eV off on average (8% of the insulator's calculated gap), mostly too low. That missed our marks, but beat predicting no change between like cases. Against 36 measured valence offsets at insulators, HSE06 was 0.73 eV off on average (36% of their size), mostly too low. That missed our marks, but beat predicting no change between like cases. HSE06's isotropic hyperfine couplings were a median of 22% from 9 measured ones. That missed our marks, but beat predicting no change between like cases. This stack's HSE06 barrier for holes from monoclinic HfO₂ into amorphous SiO₂, as a mean over its interfaces, is 0.44 eV (43%) under the median of 2 laboratories' measurements. A 4×4 k-mesh moved r²SCAN's formation energies of seven defects by up to 0.03 eV (about 1%) in a stack on Si that is 12 Å wide, and a Si vacancy's by 0.18 eV (about 5%) in one of 11 Å. The search for forms had one round unless the method says two, and it can miss a lower one, above all in a glass. After one round, a harder search put some charge over 0.1 eV lower in r²SCAN in 18 of 70 random defects, by 0.55 eV on average (19% of those formation energies) and up to 1.3. After two, a third round did so in 8 of 50 others, by 0.47 eV on average (23% of those formation energies) and up to 1.0. A state with fewer than two unpaired electrons had our DFT code's light search for lower electronic states, and its standard one lowered none of 180 such states. In 139 defects, VASP's r²SCAN levels on the same structures differed by 0.02 eV on average (0.8% of the first layer's HSE06 gap). In 73 cases drawn at random, a wider search from another seed found a passivated form over 0.1 eV lower in r²SCAN for 21, by up to 3.44 eV (74% of its binding energy). In 69 cases, VASP's r²SCAN binding energy on the same structures differed by 0.03 eV on average (0.5%).", "notes": ["In HSE06's charge +6 the group has come apart, as H269 has left it.", "In HSE06's charge +6 the passivant has left the vacancy's neighbours, and bonds only to O124. That charge's energies and levels are those of the open vacancy with the passivant beside it.", "In HSE06's charge +5 the group has come apart, as H269 has left it.", "In HSE06's charge +4 the group has come apart, as H269 has left it.", "In HSE06's charge +3 the group has come apart, as H269 has left it.", "In HSE06's charge −2 the group has come apart, as H269 has left it.", "In HSE06's charge +4 the passivated vacancy has moved or spread, by the test that the bare one has. Such a charge's energies and levels include that rearrangement.", "With the passivant: In HSE06 these atoms have left their sites in the clean stack, by up to 1.8 Å: in charge +6 and +5, Hf49. The energies and levels of such a charge include that rearrangement."], "conventions": "Edges, levels and orbitals count from each functional's own valence edge of monoclinic HfO₂, where that layer comes nearest to the bare defect. A built-in field makes that edge vary with depth, which moves any energy that changes the charge. A binding energy is what it takes to remove the passivant, and a reaction energy is negative where passivation gives energy off. An energy at an edge or at mid-gap has the Fermi level there in monoclinic HfO₂, and each defect in its lowest held charge. Atoms keep their numbers in the clean stack, added ones follow those, and z runs across the layers. Each near atom is at its periodic image nearest the defect, so a bond may cross the cell's edge. An IAO charge is an atom's charge in our DFT code's intrinsic atomic orbitals.", "band_edges_eV": {"HSE06": {"monoclinic HfO₂": {"valence": 0.0, "conduction": 5.68}, "amorphous SiO₂": {"valence": -0.54, "conduction": 6.93}}, "HISS": {"monoclinic HfO₂": {"valence": 0.0, "conduction": 6.51}, "amorphous SiO₂": {"valence": -0.62, "conduction": 7.92}}, "TASK": {"monoclinic HfO₂": {"valence": 0.0, "conduction": 5.51}, "amorphous SiO₂": {"valence": -0.47, "conduction": 8.02}}, "r²SCAN": {"monoclinic HfO₂": {"valence": 0.0, "conduction": 4.58}, "amorphous SiO₂": {"valence": -0.45, "conduction": 5.91}}, "G₀W₀ from HSE06, in the bulk crystal, on HSE06's scale, with no like correction to the defect's levels": {"known_error": "G₀W₀'s edges aren't shown to be better than the hybrids'. It has no vertex terms or vibrations, its gap of Si is 1.41 eV, or 26% over the 1.12 measured at room temperature, and a start from r²SCAN made seven crystals' gaps 6 to 15% narrower.", "monoclinic HfO₂": {"valence": -0.84, "conduction": 5.76}}}, "binding_energy_eV": {"against a free NH radical": {"with both in charge +2": {"HSE06": 1.99, "HISS": 1.95, "r²SCAN": 2.08}, "with both in charge +1": {"HSE06": 3.64, "HISS": 3.72, "r²SCAN": 3.88}, "with both in charge 0": {"HSE06": 6.06, "HISS": 6.14, "r²SCAN": 6.26}, "at the valence edge": {"HSE06": 5.56, "HISS": 7.09, "r²SCAN": 3.25}, "at mid-gap": {"HSE06": 3.31, "HISS": 3.04, "r²SCAN": 3.92}, "at the conduction edge": {"HSE06": 7.71, "HISS": 8.04, "r²SCAN": 7.4}}}, "reaction_energy_at_mid-gap_eV": {"from NH₃, giving off H₂": {"HSE06": 1.27, "HISS": 1.49}}, "effect on the gap of monoclinic HfO₂": {"bare, it has a deep level in the gap; with the passivant, it has a deep level in the gap, but in charge +6 the passivant has left the vacancy, though the search didn't reach charge +8, which may be lower": ["HSE06", "HISS"], "bare, it has a deep level in the gap; with the passivant, it has a deep level in the gap, though the search didn't reach charge +8, which may be lower": ["TASK", "r²SCAN"]}, "lowest_held_charges_as_the_Fermi_level_rises_through_that_gap": {"bare": {"HSE06": ["+2", "+1", "0"], "HISS": ["+2", "+1", "0"], "TASK": ["+2", "+1", "0"], "r²SCAN": ["+2", "+1", "0"]}, "passivated": {"HSE06": ["+6", "+5", "+4", "+3", "+2", "0", "−2"], "HISS": ["+6", "+5", "+4", "+3", "+2", "+1", "0", "−2"], "TASK": ["+5", "+4", "+3", "+2", "0", "−1", "−2"], "r²SCAN": ["+4", "+3", "+2", "+1", "0", "−2"]}}, "charge_transition_levels_eV": {"bare": {"+2/+1": {"HSE06": 3.91, "HISS": 4.47, "TASK": 3.54, "r²SCAN": 3.13}, "+1/0": {"HSE06": 4.51, "HISS": 5.15, "TASK": 4.19, "r²SCAN": 3.8}}, "passivated": {"+6/+5": {"HSE06": 0.15, "HISS": 0.29, "TASK": -0.25}, "+5/+4": {"HSE06": 0.73, "HISS": 1.06, "TASK": 0.18}, "+4/+3": {"HSE06": 1.11, "HISS": 1.62, "TASK": 0.75, "r²SCAN": 0.37}, "+3/+2": {"HSE06": 1.58, "HISS": 2.17, "TASK": 1.0, "r²SCAN": 0.81}, "+2/+1, which are never the lowest together in HSE06": {"HSE06": 2.26, "HISS": 2.7, "TASK": 1.5, "r²SCAN": 1.33}, "+2/0": {"HSE06": 2.18, "HISS": 2.71, "TASK": 1.49, "r²SCAN": 1.37}, "+1/0, which are never the lowest together in HSE06": {"HSE06": 2.1, "HISS": 2.73, "TASK": 1.48, "r²SCAN": 1.41}, "0/−1, which are never the lowest together in HSE06": {"HSE06": 5.15, "HISS": 5.84, "TASK": 4.49, "r²SCAN": 4.21}, "0/−2": {"HSE06": 4.86, "HISS": 5.56, "TASK": 4.61, "r²SCAN": 4.02}, "−1/−2, which are never the lowest together in HSE06": {"HSE06": 4.56, "HISS": 5.29, "TASK": 4.74, "r²SCAN": 3.82}}}, "agreement_of_the_functionals": {"spread_of_the_binding_energy_at_mid-gap": "0.88 eV, or 27% of HSE06's binding energy", "all_give_the_reaction_with_the_elements_one_sign": false}, "bare_at_mid-gap_in_HSE06": [{"charge": "+2", "net_spin_moment_mu_B": 0, "atoms": [{"atom": "Hf44", "bonds_angstrom": {"O121": 2.043, "O104": 2.046, "O97": 2.054, "O118": 2.08, "O135": 2.115, "O149": 2.172}, "iao_charge": 1.58, "iao_charge_in_the_clean_stack": 1.54}, {"atom": "Hf49", "bonds_angstrom": {"O124": 1.923, "O141": 2.015, "O114": 2.037, "O108": 2.096, "O244": 2.182}, "iao_charge": 1.6, "iao_charge_in_the_clean_stack": 1.58}], "distances_across_the_defect_angstrom": {"Hf44–Hf49": 4.09}, "largest_move_of_a_host_atom_angstrom": {"within 5 Å": 0.47, "beyond": 0.18}, "localised_orbitals": [{"eV": 4.91, "spin": "both", "filling": 0.0, "share_on_the_near_atoms": 0.74, "largest_shares": {"Hf49": 0.26, "Hf44": 0.17, "O244": 0.06, "O149": 0.05}}], "included_correction_for_periodic_images_eV": 0.22}], "passivated_in_HSE06": [{"charge": "+6", "net_spin_moment_mu_B": 0, "atoms": [{"atom": "N268", "bonds_angstrom": {"O124": 1.092}, "iao_charge": 0.44}, {"atom": "H269", "bonds_angstrom": {"O249": 0.969}, "iao_charge": 0.4}, {"atom": "Hf37", "bonds_angstrom": {"O89": 1.997, "O72": 2.019, "O105": 2.086, "O93": 2.106, "O67": 2.15, "O116": 2.238}, "iao_charge": 1.56, "iao_charge_in_the_clean_stack": 1.57}, {"atom": "O129", "bonds_angstrom": {"Hf43": 2.014, "Hf49": 2.137, "Hf47": 2.167}, "bond_angles_degrees": [96.3, 101.9, 161.4], "iao_charge": -0.76, "iao_charge_in_the_clean_stack": -0.79}, {"atom": "Hf39", "bonds_angstrom": {"O81": 2.012, "O80": 2.015, "O98": 2.103, "O108": 2.152, "O70": 2.215, "O111": 2.312}, "iao_charge": 1.62, "iao_charge_in_the_clean_stack": 1.58}, {"atom": "O124", "bonds_angstrom": {"N268": 1.092}, "iao_charge": 0.09, "iao_charge_in_the_clean_stack": -0.77}, {"atom": "Hf43", "bonds_angstrom": {"O93": 1.982, "O129": 2.014, "O133": 2.1, "O253": 2.131, "O108": 2.131, "O111": 2.152}, "iao_charge": 1.55, "iao_charge_in_the_clean_stack": 1.63}, {"atom": "O141", "bonds_angstrom": {"Si157": 1.644, "Hf49": 1.979}, "bond_angles_degrees": [138.1], "iao_charge": -0.76, "iao_charge_in_the_clean_stack": -0.86}], "new_bonds_angstrom": {"Hf49–O129": 2.14, "Hf49–O241": 2.06, "O124–N268": 1.09, "O249–H269": 0.97}, "broken_bonds_angstrom": {"Hf37–O129": 3.32, "Hf39–O124": 3.63, "Hf43–O141": 3.23, "Hf45–O124": 3.21, "Hf49–O124": 3.15, "Hf50–O255": 3.25}, "largest_move_of_a_host_atom_angstrom": {"within 5 Å": 1.82, "beyond": 0.35}, "localised_orbitals": [{"eV": 1.21, "spin": "both", "filling": 0.0, "share_on_the_near_atoms": 0.95, "largest_shares": {"N268": 0.51, "O124": 0.3, "O141": 0.1}}, {"eV": 1.54, "spin": "both", "filling": 0.0, "share_on_the_near_atoms": 0.96, "largest_shares": {"N268": 0.5, "O124": 0.29, "O146": 0.1}}], "included_correction_for_periodic_images_eV": 1.62}, {"charge": "+5", "net_spin_moment_mu_B": 1, "atoms": [{"atom": "N268", "bonds_angstrom": {"O124": 1.132, "Hf49": 2.45, "Hf44": 2.791}, "bond_angles_degrees": [90.7, 113.9, 137.2], "iao_charge": 0.15}, {"atom": "H269", "bonds_angstrom": {"O249": 0.968}, "iao_charge": 0.4}, {"atom": "O124", "bonds_angstrom": {"N268": 1.132}, "iao_charge": 0.01, "iao_charge_in_the_clean_stack": -0.77}, {"atom": "Hf39", "bonds_angstrom": {"O80": 2.003, "O81": 2.023, "O98": 2.112, "O108": 2.193, "O70": 2.207, "O111": 2.27}, "iao_charge": 1.61, "iao_charge_in_the_clean_stack": 1.58}, {"atom": "Hf45", "bonds_angstrom": {"O138": 2.037, "O255": 2.045, "O117": 2.073, "O98": 2.079, "O249": 2.092, "O106": 2.213}, "iao_charge": 1.58, "iao_charge_in_the_clean_stack": 1.57}, {"atom": "Hf49", "bonds_angstrom": {"O141": 1.946, "O241": 1.974, "O244": 2.049, "O114": 2.078, "O108": 2.158, "N268": 2.45}, "iao_charge": 1.53, "iao_charge_in_the_clean_stack": 1.58}, {"atom": "Hf50", "bonds_angstrom": {"O266": 1.932, "O130": 2.034, "O111": 2.094, "O135": 2.101, "O133": 2.13, "O104": 2.239}, "iao_charge": 1.6, "iao_charge_in_the_clean_stack": 1.61}, {"atom": "O255", "bonds_angstrom": {"Si157": 1.623, "Hf45": 2.045}, "bond_angles_degrees": [153.6], "iao_charge": -0.9, "iao_charge_in_the_clean_stack": -0.87}], "new_bonds_angstrom": {"Hf44–N268": 2.79, "Hf49–O241": 1.97, "Hf49–N268": 2.45, "O124–N268": 1.13, "O249–H269": 0.97}, "broken_bonds_angstrom": {"Hf39–O124": 3.26, "Hf45–O124": 2.85, "Hf49–O124": 3.09, "Hf50–O255": 3.18}, "largest_move_of_a_host_atom_angstrom": {"within 5 Å": 1.41, "beyond": 0.2}, "hirshfeld_spins": {"N268": 0.47, "O124": 0.38}, "hyperfine_couplings_MHz": [{"atom": "O124", "isotope": "O-17", "isotropic": -31.8, "principal_values": [-184.1, 43.9, 44.7]}, {"atom": "N268", "isotope": "N-14", "isotropic": 7.8, "principal_values": [-23.0, -22.7, 69.0]}, {"atom": "Hf49", "isotope": "Hf-177", "isotropic": 34.6, "principal_values": [28.3, 28.7, 46.8]}, {"atom": "Hf44", "isotope": "Hf-177", "isotropic": 8.1, "principal_values": [6.6, 6.7, 11.1]}], "localised_orbitals": [{"eV": 1.36, "spin": "up", "filling": 0.0, "share_on_the_near_atoms": 0.94, "largest_shares": {"N268": 0.54, "O124": 0.32}}, {"eV": 1.67, "spin": "down", "filling": 0.0, "share_on_the_near_atoms": 0.9, "largest_shares": {"N268": 0.45, "O124": 0.33}}, {"eV": 1.74, "spin": "down", "filling": 0.0, "share_on_the_near_atoms": 0.94, "largest_shares": {"N268": 0.53, "O124": 0.32}}], "included_correction_for_periodic_images_eV": 1.31}, {"charge": "+4", "net_spin_moment_mu_B": 2, "atoms": [{"atom": "N268", "bonds_angstrom": {"O124": 1.22, "Hf49": 2.292, "Hf44": 2.523}, "bond_angles_degrees": [91.2, 120.3, 135.8], "iao_charge": -0.17}, {"atom": "H269", "bonds_angstrom": {"O249": 0.966}, "iao_charge": 0.4}, {"atom": "O124", "bonds_angstrom": {"N268": 1.22, "Hf45": 2.582}, "bond_angles_degrees": [143.2], "iao_charge": -0.23, "iao_charge_in_the_clean_stack": -0.77}, {"atom": "Hf39", "bonds_angstrom": {"O80": 2.006, "O81": 2.021, "O98": 2.102, "O108": 2.162, "O70": 2.228, "O111": 2.289}, "iao_charge": 1.61, "iao_charge_in_the_clean_stack": 1.58}, {"atom": "Hf49", "bonds_angstrom": {"O141": 1.978, "O244": 2.044, "O241": 2.054, "O114": 2.077, "O108": 2.151, "N268": 2.292}, "iao_charge": 1.57, "iao_charge_in_the_clean_stack": 1.58}, {"atom": "Hf50", "bonds_angstrom": {"O266": 1.94, "O130": 2.035, "O111": 2.095, "O135": 2.099, "O133": 2.138, "O104": 2.222}, "iao_charge": 1.61, "iao_charge_in_the_clean_stack": 1.61}, {"atom": "O255", "bonds_angstrom": {"Si157": 1.614, "Hf45": 2.036}, "bond_angles_degrees": [152.7], "iao_charge": -0.89, "iao_charge_in_the_clean_stack": -0.87}], "new_bonds_angstrom": {"Hf44–N268": 2.52, "Hf49–O241": 2.05, "Hf49–N268": 2.29, "O124–N268": 1.22, "O249–H269": 0.97}, "broken_bonds_angstrom": {"Hf39–O124": 3.39, "Hf49–O124": 3.09, "Hf50–O255": 3.17}, "largest_move_of_a_host_atom_angstrom": {"within 5 Å": 1.23, "beyond": 0.29}, "hirshfeld_spins": {"N268": 0.98, "O124": 0.67}, "hyperfine_couplings_MHz": [{"atom": "O124", "isotope": "O-17", "isotropic": -30.3, "principal_values": [-77.2, -45.7, 32.1]}, {"atom": "Hf49", "isotope": "Hf-177", "isotropic": 38.3, "principal_values": [33.7, 34.6, 46.6]}, {"atom": "N268", "isotope": "N-14", "isotropic": 16.8, "principal_values": [-14.1, 24.4, 40.0]}, {"atom": "Hf44", "isotope": "Hf-177", "isotropic": 17.7, "principal_values": [15.8, 15.9, 21.4]}], "localised_orbitals": [{"eV": -0.13, "spin": "up", "filling": 1.0, "share_on_the_near_atoms": 0.93, "largest_shares": {"N268": 0.5, "O124": 0.31}}, {"eV": 2.51, "spin": "down", "filling": 0.0, "share_on_the_near_atoms": 0.88, "largest_shares": {"N268": 0.39, "O124": 0.31, "Hf44": 0.07, "Hf49": 0.07}}, {"eV": 3.58, "spin": "down", "filling": 0.0, "share_on_the_near_atoms": 0.87, "largest_shares": {"N268": 0.42, "O124": 0.2, "Hf49": 0.1}}], "included_correction_for_periodic_images_eV": 0.87}, {"charge": "+3", "net_spin_moment_mu_B": 1, "atoms": [{"atom": "N268", "bonds_angstrom": {"O124": 1.336, "Hf49": 2.066, "Hf44": 2.173}, "bond_angles_degrees": [72.0, 137.3, 140.6], "iao_charge": -0.29}, {"atom": "H269", "bonds_angstrom": {"O249": 0.963}, "iao_charge": 0.4}, {"atom": "O124", "bonds_angstrom": {"N268": 1.336, "Hf49": 2.086, "Hf45": 2.485}, "bond_angles_degrees": [70.4, 137.0, 142.9], "iao_charge": -0.38, "iao_charge_in_the_clean_stack": -0.77}, {"atom": "Hf39", "bonds_angstrom": {"O80": 2.008, "O81": 2.032, "O98": 2.073, "O108": 2.126, "O70": 2.211, "O111": 2.282}, "iao_charge": 1.59, "iao_charge_in_the_clean_stack": 1.58}], "new_bonds_angstrom": {"Hf44–N268": 2.17, "Hf49–N268": 2.07, "O124–N268": 1.34, "O249–H269": 0.96}, "broken_bonds_angstrom": {"Hf39–O124": 3.05}, "largest_move_of_a_host_atom_angstrom": {"within 5 Å": 0.8, "beyond": 0.29}, "hirshfeld_spins": {"N268": 0.59, "O124": 0.25}, "hyperfine_couplings_MHz": [{"atom": "O124", "isotope": "O-17", "isotropic": -29.8, "principal_values": [-121.6, 14.0, 18.4]}, {"atom": "N268", "isotope": "N-14", "isotropic": 32.8, "principal_values": [-4.6, -1.8, 104.8]}, {"atom": "O97", "isotope": "O-17", "isotropic": -10.7, "principal_values": [-23.2, -4.4, -4.3]}, {"atom": "Hf49", "isotope": "Hf-177", "isotropic": -17.5, "principal_values": [-18.5, -17.6, -16.4]}], "localised_orbitals": [{"eV": -0.47, "spin": "down", "filling": 1.0, "share_on_the_near_atoms": 0.84, "largest_shares": {"N268": 0.41, "O124": 0.21, "Hf49": 0.09}}, {"eV": -0.15, "spin": "up", "filling": 1.0, "share_on_the_near_atoms": 0.88, "largest_shares": {"N268": 0.46, "O124": 0.27, "O97": 0.08}}, {"eV": 3.27, "spin": "down", "filling": 0.0, "share_on_the_near_atoms": 0.91, "largest_shares": {"N268": 0.49, "O124": 0.2}}], "included_correction_for_periodic_images_eV": 0.49}, {"charge": "+2", "net_spin_moment_mu_B": 0, "atoms": [{"atom": "N268", "bonds_angstrom": {"H269": 1.022, "O124": 1.43, "Hf49": 2.076, "Hf44": 2.186}, "bond_angles_degrees": [71.6, 104.7, 107.9, 115.7, 117.2, 130.3], "iao_charge": -0.48}, {"atom": "H269", "bonds_angstrom": {"N268": 1.022}, "iao_charge": 0.3}, {"atom": "Hf39", "bonds_angstrom": {"O80": 2.004, "O81": 2.02, "O98": 2.049, "O108": 2.121, "O70": 2.259, "O111": 2.281}, "iao_charge": 1.58, "iao_charge_in_the_clean_stack": 1.58}, {"atom": "O124", "bonds_angstrom": {"N268": 1.43, "Hf49": 2.116, "Hf35": 2.528, "Hf45": 2.767}, "bond_angles_degrees": [68.6, 97.5, 101.8, 110.6, 114.9, 147.4], "iao_charge": -0.52, "iao_charge_in_the_clean_stack": -0.77}, {"atom": "Hf50", "bonds_angstrom": {"O266": 1.938, "O130": 2.036, "O111": 2.076, "O135": 2.08, "O133": 2.206, "O104": 2.217}, "iao_charge": 1.6, "iao_charge_in_the_clean_stack": 1.61}, {"atom": "O255", "bonds_angstrom": {"Si157": 1.619, "Hf45": 2.105, "Hf49": 2.661}, "bond_angles_degrees": [85.4, 119.7, 152.5], "iao_charge": -0.91, "iao_charge_in_the_clean_stack": -0.87}], "new_bonds_angstrom": {"Hf35–O124": 2.53, "Hf44–N268": 2.19, "Hf49–O255": 2.66, "Hf49–N268": 2.08, "O124–N268": 1.43, "N268–H269": 1.02}, "broken_bonds_angstrom": {"Hf39–O124": 2.85, "Hf50–O255": 3.41}, "largest_move_of_a_host_atom_angstrom": {"within 5 Å": 1.06, "beyond": 0.62}, "included_correction_for_periodic_images_eV": 0.22}, {"charge": "+1", "net_spin_moment_mu_B": 1, "atoms": [{"atom": "N268", "bonds_angstrom": {"H269": 1.017, "Hf49": 2.113, "Hf44": 2.117}, "bond_angles_degrees": [106.2, 118.1, 135.5], "iao_charge": -0.6}, {"atom": "H269", "bonds_angstrom": {"N268": 1.017}, "iao_charge": 0.29}], "new_bonds_angstrom": {"Hf44–N268": 2.12, "Hf49–N268": 2.11, "N268–H269": 1.02}, "largest_move_of_a_host_atom_angstrom": {"within 5 Å": 0.2, "beyond": 0.07}, "hirshfeld_spins": {"N268": 0.72}, "hyperfine_couplings_MHz": [{"atom": "N268", "isotope": "N-14", "isotropic": 26.1, "principal_values": [-14.7, -13.8, 106.8]}, {"atom": "H269", "isotope": "H-1", "isotropic": -51.6, "principal_values": [-100.5, -59.2, 5.0]}, {"atom": "O244", "isotope": "O-17", "isotropic": -21.9, "principal_values": [-46.0, -10.0, -9.8]}, {"atom": "O149", "isotope": "O-17", "isotropic": -16.3, "principal_values": [-33.4, -7.8, -7.6]}], "localised_orbitals": [{"eV": 3.19, "spin": "down", "filling": 0.0, "share_on_the_near_atoms": 0.94, "largest_shares": {"N268": 0.59}}], "included_correction_for_periodic_images_eV": 0.07}, {"charge": "0", "net_spin_moment_mu_B": 0, "atoms": [{"atom": "N268", "bonds_angstrom": {"H269": 1.011, "Hf44": 1.972, "Hf49": 2.002}, "bond_angles_degrees": [101.6, 118.2, 136.8], "iao_charge": -0.89}, {"atom": "H269", "bonds_angstrom": {"N268": 1.011}, "iao_charge": 0.29}], "new_bonds_angstrom": {"Hf44–N268": 1.97, "Hf49–N268": 2.0, "N268–H269": 1.01}, "largest_move_of_a_host_atom_angstrom": {"within 5 Å": 0.26, "beyond": 0.19}, "localised_orbitals": [{"eV": 0.18, "spin": "both", "filling": 1.0, "share_on_the_near_atoms": 0.7, "largest_shares": {"N268": 0.32, "O149": 0.11, "O124": 0.1, "Hf49": 0.06}}, {"eV": 1.15, "spin": "both", "filling": 1.0, "share_on_the_near_atoms": 0.93, "largest_shares": {"N268": 0.56}}], "included_correction_for_periodic_images_eV": 0.0, "near_atoms_angstrom": {"H269": [-0.31, -0.17, 0.36], "N268": [0.31, 0.17, -0.36], "Hf49": [1.33, -1.49, -0.83], "O146": [-1.11, -0.98, 1.7], "Hf44": [-0.11, 1.89, -1.22], "O149": [-1.92, 1.34, 0.62], "O242": [1.22, 0.26, 2.37], "O124": [-0.45, -2.15, -1.58], "Si161": [-1.92, 0.46, 1.96], "O244": [2.84, -0.41, 0.41], "Si189": [2.49, 0.71, 1.53], "O249": [-3.03, -1.1, 0.03], "O97": [0.25, 0.96, -3.09], "O118": [-2.0, 1.65, -2.12], "O248": [2.31, 2.27, 0.88], "O121": [1.86, 2.26, -1.65], "O114": [2.57, -0.66, -2.2], "O267": [-1.07, 1.08, 3.2], "Si184": [-1.01, -2.08, 2.89]}}, {"charge": "−1", "net_spin_moment_mu_B": 1, "atoms": [{"atom": "N268", "bonds_angstrom": {"H269": 1.009, "Hf44": 1.978, "Hf49": 2.008}, "bond_angles_degrees": [108.9, 109.3, 141.8], "iao_charge": -0.87}, {"atom": "H269", "bonds_angstrom": {"N268": 1.009}, "iao_charge": 0.3}, {"atom": "Si161", "bonds_angstrom": {"O149": 1.627, "O267": 1.632, "O211": 1.663}, "bond_angles_degrees": [103.4, 107.9, 113.8], "iao_charge": 1.34, "iao_charge_in_the_clean_stack": 1.78}, {"atom": "O146", "bonds_angstrom": {"Si184": 1.647, "Si157": 1.821, "Hf49": 2.383}, "bond_angles_degrees": [90.7, 93.2, 158.5], "iao_charge": -0.92, "iao_charge_in_the_clean_stack": -0.93}, {"atom": "Si171", "bonds_angstrom": {"O142": 1.566, "O135": 1.623, "O253": 1.633, "O133": 1.65}, "bond_angles_degrees": [94.8, 98.5, 110.6, 111.5, 113.4, 123.4], "iao_charge": 1.78, "iao_charge_in_the_clean_stack": 1.77}, {"atom": "O248", "bonds_angstrom": {"Si189": 1.612, "Hf48": 2.036}, "bond_angles_degrees": [127.1], "iao_charge": -0.89, "iao_charge_in_the_clean_stack": -0.88}], "new_bonds_angstrom": {"Hf44–N268": 1.98, "Hf49–O146": 2.38, "Hf49–N268": 2.01, "O133–Si171": 1.65, "O146–Si157": 1.82, "N268–H269": 1.01}, "broken_bonds_angstrom": {"O146–Si161": 4.3, "Si171–O248": 2.57}, "largest_move_of_a_host_atom_angstrom": {"within 5 Å": 1.34, "beyond": 0.29}, "hirshfeld_spins": {"Si161": 0.69}, "hyperfine_couplings_MHz": [{"atom": "Si161", "isotope": "Si-29", "isotropic": -1197.0, "principal_values": [-1313.0, -1139.5, -1138.5]}, {"atom": "O267", "isotope": "O-17", "isotropic": -98.3, "principal_values": [-113.4, -91.4, -90.2]}, {"atom": "O211", "isotope": "O-17", "isotropic": -80.0, "principal_values": [-96.9, -71.9, -71.4]}, {"atom": "O149", "isotope": "O-17", "isotropic": -59.3, "principal_values": [-86.0, -46.4, -45.5]}], "localised_orbitals": [{"eV": 0.48, "spin": "down", "filling": 1.0, "share_on_the_near_atoms": 0.68, "largest_shares": {"N268": 0.31, "O124": 0.08, "O149": 0.08, "Hf49": 0.05}}, {"eV": 1.5, "spin": "up", "filling": 1.0, "share_on_the_near_atoms": 0.92, "largest_shares": {"N268": 0.57}}, {"eV": 1.53, "spin": "down", "filling": 1.0, "share_on_the_near_atoms": 0.93, "largest_shares": {"N268": 0.58}}, {"eV": 2.6, "spin": "up", "filling": 1.0, "share_on_the_near_atoms": 0.84, "largest_shares": {"Si161": 0.61, "O149": 0.11}}], "included_correction_for_periodic_images_eV": 0.05}, {"charge": "−2", "net_spin_moment_mu_B": 0, "atoms": [{"atom": "N268", "bonds_angstrom": {"Si189": 1.699, "Hf44": 2.062, "Hf49": 2.097}, "bond_angles_degrees": [96.0, 99.3, 157.7], "iao_charge": -0.96}, {"atom": "H269", "bonds_angstrom": {"Hf44": 1.914, "Hf49": 1.955}, "bond_angles_degrees": [109.9], "iao_charge": -0.23}, {"atom": "Si189", "bonds_angstrom": {"O232": 1.625, "O244": 1.642, "O242": 1.655, "N268": 1.699}, "bond_angles_degrees": [94.7, 95.2, 107.9, 110.6, 113.7, 134.3], "iao_charge": 1.67, "iao_charge_in_the_clean_stack": 1.8}, {"atom": "O248", "bonds_angstrom": {"Si171": 1.627, "Hf48": 1.997}, "bond_angles_degrees": [102.3], "iao_charge": -0.88, "iao_charge_in_the_clean_stack": -0.88}], "new_bonds_angstrom": {"Hf44–N268": 2.06, "Hf44–H269": 1.91, "Hf49–N268": 2.1, "Hf49–H269": 1.95, "O133–Si171": 2.01, "Si189–N268": 1.7}, "broken_bonds_angstrom": {"Si189–O248": 2.86}, "largest_move_of_a_host_atom_angstrom": {"within 5 Å": 1.01, "beyond": 0.52}, "localised_orbitals": [{"eV": 1.06, "spin": "both", "filling": 1.0, "share_on_the_near_atoms": 0.78, "largest_shares": {"N268": 0.28, "O248": 0.14, "H269": 0.07, "O244": 0.07}}, {"eV": 1.62, "spin": "both", "filling": 1.0, "share_on_the_near_atoms": 0.88, "largest_shares": {"N268": 0.25, "H269": 0.2, "O124": 0.13, "Hf49": 0.07}}, {"eV": 2.01, "spin": "both", "filling": 1.0, "share_on_the_near_atoms": 0.93, "largest_shares": {"N268": 0.54, "O244": 0.09}}], "included_correction_for_periodic_images_eV": 0.25}], "hydrogen's_vibrations_in_r²SCAN": {"charge": "0", "stretches_with_only_that_bond's_atoms_moving_per_cm": [{"bond": "N268–H269", "length_angstrom": 1.013, "with_H": {"harmonic": 3493, "anharmonic_fundamental": 3311}, "with_D": {"harmonic": 2553, "anharmonic_fundamental": 2455}}]}, "higher_forms_with_the_passivant": {"charge +4": {"HSE06": [{"eV_higher": 0.04, "net_spin_moment_mu_B": 0, "new_bonds_angstrom": {"Hf44–N268": 2.34, "Hf49–O241": 2.14, "Hf49–N268": 2.2, "O124–N268": 1.21, "O249–H269": 0.97}, "broken_bonds_angstrom": {"Hf39–O124": 3.17, "Hf45–O124": 3.04, "Hf50–O255": 3.17}}], "r²SCAN": [{"eV_higher": 0.07, "net_spin_moment_mu_B": 0, "new_bonds_angstrom": {"Hf44–O124": 2.32, "Hf44–N268": 2.31, "Hf49–O241": 2.05, "Hf49–N268": 2.32, "O124–N268": 1.22, "O249–H269": 0.97}, "broken_bonds_angstrom": {"Hf39–O124": 3.67, "Hf45–O124": 2.99, "Hf49–O124": 3.11, "Hf50–O255": 3.37}}, {"eV_higher": 0.35, "net_spin_moment_mu_B": 0, "new_bonds_angstrom": {"Hf44–N268": 2.33, "Hf49–O241": 2.17, "Hf49–N268": 2.2, "O124–N268": 1.23, "O249–H269": 0.99}, "broken_bonds_angstrom": {"Hf39–O124": 3.13, "Hf45–O124": 3.04, "Hf50–O255": 3.2}}]}, "charge +3": {"r²SCAN": [{"eV_higher": 0.24, "net_spin_moment_mu_B": 1, "new_bonds_angstrom": {"Hf44–O124": 2.27, "Hf44–N268": 2.16, "Hf49–O241": 2.27, "Hf49–N268": 2.16, "O124–N268": 1.33, "O249–H269": 0.97}, "broken_bonds_angstrom": {"Hf39–O124": 3.7, "Hf49–O124": 3.08, "Hf50–O255": 3.41}}, {"eV_higher": 0.55, "net_spin_moment_mu_B": 1, "new_bonds_angstrom": {"Hf44–N268": 2.07, "Hf49–N268": 2.15, "O97–N268": 1.39, "O133–Si171": 2.09, "O249–H269": 0.97}}, {"eV_higher": 0.68, "net_spin_moment_mu_B": 1, "new_bonds_angstrom": {"Hf49–O241": 2.09, "Hf49–N268": 2.21, "O124–N268": 1.32, "N268–H269": 1.03}, "broken_bonds_angstrom": {"Hf49–O124": 3.02}}, {"eV_higher": 0.95, "net_spin_moment_mu_B": 1, "new_bonds_angstrom": {"Hf44–N268": 2.24, "Hf49–N268": 2.16, "O133–Si171": 1.88, "O244–N268": 1.4, "O249–H269": 0.97}, "broken_bonds_angstrom": {"Hf42–O244": 3.0}}]}, "charge +2": {"r²SCAN": [{"eV_higher": 0.22, "net_spin_moment_mu_B": 0, "new_bonds_angstrom": {"Hf44–O124": 2.25, "Hf44–N268": 2.13, "Hf49–O255": 2.55, "Hf49–N268": 2.06, "O124–N268": 1.48, "N268–H269": 1.02}, "broken_bonds_angstrom": {"Hf39–O124": 3.76, "Hf45–O124": 3.04, "Hf50–O255": 3.58}}, {"eV_higher": 0.36, "net_spin_moment_mu_B": 0, "new_bonds_angstrom": {"Hf35–O124": 2.66, "Hf44–O124": 2.33, "Hf44–N268": 2.16, "Hf46–O124": 2.69, "Hf49–O255": 2.45, "Hf49–N268": 2.07, "O124–N268": 1.45, "N268–H269": 1.03}, "broken_bonds_angstrom": {"Hf39–O124": 3.81, "Hf49–O124": 2.9, "Hf50–O255": 3.64}}, {"eV_higher": 0.44, "net_spin_moment_mu_B": 0, "new_bonds_angstrom": {"Hf35–O124": 2.68, "Hf44–O124": 2.26, "Hf44–N268": 2.19, "Hf49–O241": 2.32, "Hf49–N268": 2.15, "O124–N268": 1.45, "N268–H269": 1.03}, "broken_bonds_angstrom": {"Hf39–O124": 3.68, "Hf49–O124": 3.14, "Hf50–O255": 3.45}}, {"eV_higher": 0.56, "net_spin_moment_mu_B": 0, "new_bonds_angstrom": {"Hf35–N268": 2.41, "Hf44–N268": 2.25, "Hf49–N268": 2.07, "O124–N268": 1.5, "O249–H269": 0.97}, "broken_bonds_angstrom": {"Hf39–O124": 3.07}}, {"eV_higher": 0.62, "net_spin_moment_mu_B": 0, "new_bonds_angstrom": {"Hf44–N268": 2.27, "Hf49–N268": 2.16, "O133–Si171": 1.94, "O244–N268": 1.51, "N268–H269": 1.02}}, {"eV_higher": 1.0, "net_spin_moment_mu_B": 0, "new_bonds_angstrom": {"Hf44–N268": 2.15, "Hf49–N268": 2.06, "O133–Si171": 2.01, "O244–N268": 1.59, "O249–H269": 0.96}}]}, "charge +1": {"r²SCAN": [{"eV_higher": 0.44, "net_spin_moment_mu_B": 1, "new_bonds_angstrom": {"Hf44–N268": 2.0, "Hf49–N268": 2.02, "O249–H269": 0.97}}, {"eV_higher": 2.77, "net_spin_moment_mu_B": 1, "new_bonds_angstrom": {"Hf35–O124": 2.47, "Hf44–N268": 2.22, "Hf49–O255": 2.65, "Hf49–N268": 2.08, "O124–N268": 1.46, "N268–H269": 1.02}, "broken_bonds_angstrom": {"Hf39–O124": 2.9, "Hf50–O255": 3.55}}]}, "charge 0": {"r²SCAN": [{"eV_higher": 0.04, "net_spin_moment_mu_B": 0, "new_bonds_angstrom": {"Hf44–N268": 2.1, "Hf49–N268": 2.14, "Si189–N268": 1.97, "N268–H269": 1.01}}, {"eV_higher": 0.32, "net_spin_moment_mu_B": 0, "new_bonds_angstrom": {"Hf44–N268": 1.99, "Hf45–O146": 2.76, "Hf46–O94": 2.82, "Hf49–O146": 2.65, "Hf49–N268": 2.02, "O133–Si171": 1.64, "O146–Si157": 1.8, "Si161–O249": 1.69, "N268–H269": 1.01}, "broken_bonds_angstrom": {"O146–Si161": 3.08, "Si171–O248": 2.72}}, {"eV_higher": 0.66, "net_spin_moment_mu_B": 0, "new_bonds_angstrom": {"Hf44–N268": 1.99, "Hf49–N268": 2.02, "Si189–N268": 1.86, "O249–H269": 0.98}}, {"eV_higher": 4.17, "net_spin_moment_mu_B": 2, "new_bonds_angstrom": {"Hf44–N268": 2.12, "Hf44–H269": 2.28, "Hf49–N268": 2.15, "Si189–N268": 1.93}}]}, "charge −1": {"r²SCAN": [{"eV_higher": 0.63, "net_spin_moment_mu_B": 1, "new_bonds_angstrom": {"Hf44–N268": 2.1, "Hf49–N268": 2.2, "Si189–N268": 1.94, "N268–H269": 1.01}}, {"eV_higher": 1.62, "net_spin_moment_mu_B": 1, "new_bonds_angstrom": {"Hf44–N268": 2.27, "Hf44–H269": 1.92, "Hf49–N268": 2.23, "Hf49–H269": 1.93, "O133–Si171": 2.11, "Si189–N268": 1.75}, "broken_bonds_angstrom": {"Si189–O248": 2.81}}, {"eV_higher": 1.82, "net_spin_moment_mu_B": 1, "new_bonds_angstrom": {"Hf44–N268": 2.12, "Hf44–H269": 1.91, "Hf46–H269": 2.11, "Hf49–N268": 2.12, "Si189–N268": 1.92}}]}, "charge −2": {"HSE06": [{"eV_higher": 0.06, "net_spin_moment_mu_B": 0, "new_bonds_angstrom": {"Hf44–O248": 2.24, "Hf44–N268": 1.95, "Hf44–H269": 1.97, "Hf49–N268": 2.08, "Hf49–H269": 2.0, "O133–Si171": 1.84, "Si161–O249": 1.89, "Si189–N268": 1.68}, "broken_bonds_angstrom": {"Hf44–O97": 3.49, "Hf44–O104": 3.31, "Hf44–O118": 3.02, "Si189–O248": 3.14}}], "r²SCAN": [{"eV_higher": 0.06, "net_spin_moment_mu_B": 0, "new_bonds_angstrom": {"Hf44–O248": 2.25, "Hf44–N268": 1.96, "Hf44–H269": 1.97, "Hf49–N268": 2.1, "Hf49–H269": 1.99, "O133–Si171": 1.85, "Si189–N268": 1.68}, "broken_bonds_angstrom": {"Hf44–O97": 3.47, "Hf44–O104": 3.25, "Hf44–O118": 2.94, "Si189–O248": 3.11}}, {"eV_higher": 0.36, "net_spin_moment_mu_B": 0, "new_bonds_angstrom": {"Hf44–N268": 1.99, "Hf46–O211": 2.63, "Hf49–O146": 2.36, "Hf49–N268": 1.99, "O133–Si171": 1.64, "O146–Si157": 1.8, "N268–H269": 1.01}, "broken_bonds_angstrom": {"O146–Si161": 4.6, "Si171–O248": 2.63}}, {"eV_higher": 0.43, "net_spin_moment_mu_B": 0, "new_bonds_angstrom": {"Hf44–N268": 2.01, "Hf44–H269": 1.92, "Hf46–H269": 2.11, "Hf49–N268": 2.0, "Si189–N268": 1.82}}, {"eV_higher": 1.86, "net_spin_moment_mu_B": 0, "new_bonds_angstrom": {"Hf44–N268": 2.11, "Hf49–N268": 2.23, "Si189–N268": 1.92, "N268–H269": 1.01}}]}}, "charges_tried_and_not_held_with_the_passivant": {"r²SCAN": {"+6": "a hole lay in the stack's own filled states, wholly or in part", "+5": "a hole lay in the stack's own filled states, wholly or in part"}}, "run_times": ["r²SCAN relaxation in our DFT code, 70 runs (266 to 268 atoms): 122 to 3,528 s each on 16 vCPUs (AMD EPYC, Intel Xeon, Intel Xeon 6975P-C, Intel Xeon Platinum 8488C).", "search of the defect's forms with the learned potential PET-MAD, 4 runs (266 to 268 atoms): 150 to 636 s each on 16 vCPUs (AMD EPYC).", "r²SCAN single point with a search for lower states in our DFT code, 13 runs (266 to 268 atoms): 174 to 779 s each on 32 vCPUs (AMD EPYC, Intel Xeon).", "r²SCAN rough single points on the proposed forms in our DFT code, 6 runs (266 to 268 atoms): 48 to 355 s each on 16 vCPUs (AMD EPYC, AMD EPYC 9755, Intel Xeon 6975P-C).", "relaxations with a learned potential, and not DFT, 19 runs (266 to 268 atoms): 8 to 25 s each on one shared H100.", "HSE06 relaxation in our DFT code, 14 runs (266 to 268 atoms): 339 to 2,711 s each on 32 vCPUs (AMD EPYC, Intel Xeon).", "HSE06 single point with a search for lower states in our DFT code, 3 runs (266 to 267 atoms): 61 to 67 s each on one H200.", "HSE06 single point with a search for lower states in our DFT code, 3 runs (266 to 268 atoms): 68 to 69 s each on one H100.", "HISS single point with a search for lower states in our DFT code, 3 runs (266 to 267 atoms): 87 to 106 s each on one H200.", "HISS single point with a search for lower states in our DFT code, 10 runs (266 to 268 atoms): 70 to 175 s each on one H100.", "TASK single point with a search for lower states in our DFT code, 3 runs (266 atoms): 181 to 414 s each on 32 vCPUs (AMD EPYC).", "TASK single point with a search for lower states in our DFT code (267 atoms): 20 s on one H200.", "r²SCAN relaxation in our DFT code, 4 runs (267 to 268 atoms): 21 to 87 s each on one H100.", "HSE06 relaxation in our DFT code, 2 runs (268 atoms): 78 to 187 s each on one H100.", "HSE06 single point with a search for lower states in our DFT code, 7 runs (268 atoms): 1,198 to 9,159 s each on 32 vCPUs (AMD EPYC, Intel Xeon).", "TASK single point with a search for lower states in our DFT code, 9 runs (268 atoms): 19 to 36 s each on one H100.", "r²SCAN displacements of hydrogen in our DFT code (268 atoms): 391 s on 16 vCPUs (AMD EPYC)."]}